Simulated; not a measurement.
{"formula": "LaPt3Cu2", "space_group": "P6/mmm", "property": "electric field gradients and quadrupole couplings", "method": {"name": "r²SCAN", "program": "dft", "known_error": "These runs use's own PAW data, which differ from the ground state's."}, "notes": ["The gradients are for atoms at rest. Vzz is the tensor's principal value of largest size. A coupling is the size of eQVzz/h, for the isotope's tabulated quadrupole moment Q (Stone, IAEA, INDC(NDS)-0833, 2021).", "Spin–orbit coupling is left out, which can move the gradients at and beside Pt. In our tests it moved some heavy elements' by next to nothing, and Bi's in Bi₂Se₃ by over half.", "We haven't compared a gradient at Pt with measurement, so the known error doesn't cover it."], "caution": "Some of these results are doubtful; see the notes after them.", "structure": {"cell": {"a": 5.431, "c": 4.071}, "sites": [["La", "1a", 0, 0, 0], ["Pt", "3g", 0.5, 0, 0.5], ["Cu", "2c", "1/3", "2/3", 0]], "relaxed_in": "r²SCAN", "starting_structure": "a calculated one from the Open Quantum Materials Database"}, "values": {"sites": {"La": {"Vzz_1e21_V_per_m2": 6.9, "asymmetry": 0.0, "isotope": "139La", "quadrupole_coupling_size_MHz": 34.4, "highest_NQR_line_MHz": 7.37}, "Pt": {"Vzz_1e21_V_per_m2": -29.5, "asymmetry": 0.4, "Vzz_axis": "at right angles to c"}, "Cu": {"Vzz_1e21_V_per_m2": -5.87, "asymmetry": 0.0, "isotope": "63Cu", "quadrupole_coupling_size_MHz": 31.2, "highest_NQR_line_MHz": 15.6}}}, "ground_state": {"method": "r²SCAN", "program": "dft", "energy_above_hull_meV_per_atom": 0, "magnetic_order": "none"}, "notes_on_the_results": {"notes": ["By Löwdin's projections in the DFT code, Pt's d orbitals hold 9.09 electrons, and dxy + dx²−y² − (dxz + dyz)/2 − dz² is +0.12, with z along the axis of Vzz. These counts move charge from anions to cations, so they compare only between sites with like neighbours, and to about 0.03 electron. A positive imbalance makes Vzz more positive, but uneven p orbitals, which aren't counted, often outweigh it.", "The gradient at Pt is what is left of large parts that cancel.", "At La and Cu, a coarser mesh of k-points may change the gradient by up to a quarter, or by 0.04 × 10²¹ V/m² where it is small."]}, "run_times": {"this_property": ["r²SCAN single point with electric field gradients (6 atoms, 4,500 k-points): 37 s on 4 vCPUs (Intel Xeon).", "r²SCAN single point with electric field gradients on a coarser k-mesh as a check (6 atoms, 2,304 k-points): 22 s on 4 vCPUs (Intel Xeon).", "r²SCAN single point (6 atoms, 972 k-points): 15 s on 4 vCPUs (AMD EPYC).", "Together these used 4.9 vCPU-minutes."]}}